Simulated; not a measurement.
{"formula": "Ca4Cu5O10", "space_group": "Cmme", "property": "effective masses", "method": {"name": "r²SCAN without spin–orbit coupling or phonons, as the bare bands' conductivity masses, averaged over each edge's carriers at 300 K", "program": "The DFT code and BoltzTraP2 26.3.1", "known_error": "We have no test on magnets or on bands as narrow as its holes', whose masses depend strongly on the functional, and whose real carriers often hop as small polarons."}, "notes": ["A carrier's mass is the harmonic mean over directions.", "The distance to the next band is the least at one k-point, among the states within 0.1 eV of the edge.", "The moments are held in their order, which a real crystal may have lost at 300 K. Another order, even of nearly the same energy, can halve or double a heavy mass.", "Values are capped at 50 mₑ. A heavier mass is only rough, and the interpolation's noise can make it far too light.", "The remaining notes are on the crystal's structure and ground state.", "r²SCAN can choose the wrong magnetic order, or give one to a crystal that really has none."], "caution": "Some of these results are doubtful; see the notes after them.", "structure": {"cell": {"a": 10.612, "b": 13.743, "c": 6.362}, "sites": [["Ca", "4a", 0.25, 0, 0], ["Ca", "4e", 0.25, 0.25, 0], ["Ca", "8k", 0.25, 0.127, 0.5], ["Cu", "4g", 0, 0.25, 0.2065], ["Cu", "8m", 0, 0.0506, 0.2368], ["Cu", "8m", 0, 0.1517, 0.7157], ["O", "8n", 0.1295, 0.25, 0.6849], ["O", "16o", 0.1174, 0.0446, 0.7289], ["O", "16o", 0.1222, 0.1437, 0.1957]], "relaxed_in": "r²SCAN", "starting_structure": "a calculated one from the Materials Project"}, "values": {"electron_mass_mₑ": 2.4, "electron_masses_by_direction_mₑ": {"along b": 1.1, "along a": 3.3, "along c": 16}, "electron_density_of_states_mass_mₑ": 3.4, "effective_density_of_conduction_states_at_300_K_per_cm3": 1.6e+20, "distance_to_the_next_conduction_band_of_its_spin_eV": 0.0, "hole_mass_mₑ": 3.3, "hole_masses_by_direction_mₑ": {"along b": 2.0, "along a": 2.3, "along c": "over 50"}, "hole_density_of_states_mass_mₑ": 7.8, "effective_density_of_valence_states_at_300_K_per_cm3": 5.4e+20, "distance_to_the_next_valence_band_of_its_spin_eV": 0.0}, "ground_state": {"method": "r²SCAN", "program": "dft", "energy_above_hull_meV_per_atom": 5, "magnetic_order": "antiferromagnetic", "kind_of_order_is_decided_in_this_method": false}, "notes_on_the_results": {"notes": ["Holes: 2.05 mₑ along b, 2.31 along a and 5600 along c, with a harmonic mean of 3.26. Their density-of-states mass, with all bands and valleys, is 7.77 mₑ. At the edge's own wavevector, the next band of its spin lies 0.01 eV lower. Among the states within 0.1 eV of the edge, that vertical distance falls to zero.", "The gap of these bands, 0.32 eV, is well under HSE06's, 1.83, but HSE06 can overstate the gaps of such compounds, so either may be the nearer.", "The real crystal may be a metal, without these band edges.", "The magnetic cell is twice as large as the crystal's primitive cell. That folds the bands, so the next band can be the same one, brought from another wavevector.", "The remaining notes are on the crystal's structure and ground state.", "The crystal's relaxation began in space group Cmce with 38 atoms in the primitive cell, and didn't keep that symmetry.", "Against the structure on which the magnetic orders were first compared, the lowest one's relaxation shifts atoms by up to 0.17 Å.", "Without a U, the gap in r²SCAN of a compound with moments on an open d shell can be several times too narrow."]}, "run_times": {"this_property": ["r²SCAN single point with band energies, 11 runs (76 atoms, 96 k-points, spin-polarised): from 89 s (bands at 1 k-point) to 9.4 min (bands at 128 k-points) on 16 vCPUs (AMD EPYC), summing to 66 min.", "BoltzTraP2, band interpolation and Boltzmann transport (76 atoms, 28 bands, 354 irreducible k-points): 5 s on 4 vCPUs (AMD EPYC).", "Together these used 18 vCPU-hours."]}}